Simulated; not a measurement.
{"formula": "BaPb5S6", "space_group": "C2/m", "property": "band gap", "method": {"name": "HSE06, without phonons or spin–orbit coupling, but for the values that name the coupling", "program": "dft", "known_error": "In our tests on 56 compounds of Tl, Pb or Bi, HSE06 without spin–orbit coupling missed the measured gap by 0.5 eV on average, and was usually too wide."}, "notes": ["The change that spin–orbit coupling makes to the gap is from HSE06 made self-consistent with it.", "In our tests on 16 gaps under 4 eV, HSE06 with the coupling was 0.2 eV narrower than measured on average, and it can be 1 eV narrower in an ionic crystal.", "Coordinates of k are in the reciprocal axes of the conventional cell."], "structure": {"cell": {"a": 7.395, "b": 12.752, "c": 7.359, "beta": 109.4}, "sites": [["Ba", "2a", 0, 0, 0], ["Pb", "2d", 0, 0.5, 0.5], ["Pb", "4g", 0, 0.3356, 0], ["Pb", "4h", 0, 0.1687, 0.5], ["S", "4i", 0.2624, 0, 0.7511], ["S", "8j", 0.242, 0.3285, 0.7433]], "relaxed_in": "r²SCAN+rVV10", "starting_structure": "a calculated one from the Alexandria database"}, "values": {"band_gap_eV": 1.56, "gap_type": "direct", "valence_top_at": "zone-boundary point k = (0, 1, 0)", "conduction_bottom_at": "zone-boundary point k = (0, 1, 0)", "least_direct_gap_eV": 1.56, "band_gap_with_spin_orbit_eV": 1.07, "least_direct_gap_with_spin_orbit_eV": 1.07}, "ground_state": {"method": "r²SCAN+rVV10", "program": "dft", "energy_above_hull_meV_per_atom": 6, "band_gap_eV": 1.29, "band_gap_with_spin_orbit_eV": 0.82, "magnetic_order": "none"}, "run_times": {"this_property": ["HSE06 single point with band energies, 2 runs (12 atoms): 17 s (18 k-points, bands at 1 k-point) and 40 s (60 k-points, bands at 4 k-points) on 16 vCPUs (Intel Xeon).", "HSE06+SOC single point with band energies (12 atoms, 18 k-points, bands at 1 k-point): 60 s on 16 vCPUs (AMD EPYC).", "Together these used 31 vCPU-minutes."]}}